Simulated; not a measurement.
{"material": "amorphous Si₆₆Al₃₄ oxynitride with 35% N", "nominal_atomic_percent": {"Al": 13.29, "N": 21.31, "O": 39.58, "Si": 25.81}, "how_its_cells_were_made": "The learned potential PET-MAD-S 1.6 cooled 6 melts of about 100 atoms (starting temperature 4000 to 4300 K) at 88 to 95 K/ps, with its pressure corrected to DFT's, to 45% of their starting temperature, and then to 300 K in a few ps. VASP, in r²SCAN+rVV10 without spin, then relaxed each glass's atoms and volume at 0 K. Springs kept the hot anions from pairing. So fast a quench leaves more disorder than a real glass has, and the composition may really crystallise or unmix.", "cell": "Number 3 of 6. One cell's values scatter about the glass's.", "atoms_in_the_cell": {"Al": 13, "N": 21, "O": 40, "Si": 26}, "structure": {"method": "A learned potential's quench, last relaxed in r²SCAN+rVV10 by our DFT code.", "cubic_cell_side_angstrom": 10.781, "positions_angstrom": {"Al": [[4.29, 5.99, 4.99], [6.49, 10.51, 1.89], [0.66, 0.71, 2.95], [7.09, 5.64, 7.42], [5.11, 8.22, 2.85], [7.56, 0.83, 10.48], [0.2, 10.03, 6.97], [9.6, 7.0, 5.36], [5.41, 3.11, 4.35], [2.95, 8.75, 6.21], [3.55, 6.03, 2.45], [5.82, 10.64, 7.56], [3.74, 7.72, 10.66]], "N": [[2.16, 8.69, 10.7], [5.47, 5.1, 8.16], [9.17, 5.27, 6.04], [2.83, 4.55, 1.8], [9.27, 1.48, 9.81], [4.84, 3.65, 10.68], [2.09, 10.34, 2.36], [10.1, 0.89, 7.0], [7.7, 5.91, 2.17], [5.26, 6.34, 3.4], [3.84, 5.93, 10.27], [6.07, 8.83, 7.72], [10.67, 7.77, 9.21], [4.54, 4.26, 5.57], [0.5, 10.3, 8.76], [3.68, 7.83, 1.81], [5.66, 3.66, 2.58], [4.93, 10.23, 3.09], [4.33, 10.52, 6.19], [3.7, 1.88, 1.8], [6.32, 1.32, 1.0]], "O": [[2.56, 1.92, 6.64], [7.99, 8.5, 9.75], [0.26, 6.56, 4.57], [0.55, 5.79, 7.53], [5.04, 2.55, 7.62], [10.42, 8.24, 6.59], [2.74, 6.13, 4.06], [9.19, 6.37, 0.01], [2.11, 7.93, 7.54], [9.24, 8.22, 1.9], [7.11, 4.37, 4.37], [3.13, 1.05, 4.27], [7.33, 3.72, 6.78], [1.18, 7.72, 2.42], [6.48, 10.62, 9.36], [6.71, 6.7, 6.09], [6.29, 9.29, 5.11], [1.82, 10.25, 6.27], [8.56, 3.9, 0.27], [0.52, 1.29, 4.63], [2.86, 4.07, 7.86], [2.17, 3.26, 10.68], [8.39, 7.56, 4.28], [9.56, 3.97, 8.51], [7.0, 1.04, 7.09], [6.77, 8.6, 2.39], [2.22, 8.49, 4.67], [0.42, 3.4, 6.55], [8.05, 10.34, 0.95], [5.32, 8.44, 10.33], [0.98, 2.23, 2.15], [4.37, 7.59, 5.91], [0.92, 2.23, 8.75], [8.38, 6.42, 8.29], [6.69, 5.69, 10.47], [10.59, 9.75, 0.4], [5.88, 1.43, 4.63], [9.1, 2.7, 5.08], [7.22, 2.8, 9.15], [9.93, 10.68, 2.75]], "Si": [[2.88, 0.62, 5.8], [8.05, 7.54, 2.72], [6.42, 5.11, 2.99], [5.31, 5.08, 9.86], [10.37, 1.92, 5.73], [3.28, 4.46, 0.14], [6.47, 8.93, 9.35], [5.95, 8.09, 6.24], [0.62, 7.4, 7.75], [2.19, 8.78, 1.64], [2.28, 2.91, 1.54], [10.53, 1.03, 8.72], [3.46, 0.46, 2.73], [6.66, 2.48, 7.66], [0.69, 9.14, 9.97], [9.48, 9.76, 1.53], [1.76, 2.91, 7.59], [9.05, 7.29, 9.47], [8.03, 5.42, 0.56], [8.26, 4.02, 5.42], [8.79, 3.09, 9.66], [5.22, 2.61, 1.24], [10.23, 4.68, 7.21], [5.38, 10.66, 4.75], [4.43, 4.06, 7.25], [1.52, 7.26, 3.95]]}}, "density": {"method": "The volume that VASP's r²SCAN+rVV10 gave after the learned potential's quench.", "known_error": "It was 4% from the measured density (root mean square) in 45 oxide glasses and dense films.", "g_per_cm3": 2.67}, "thermal_conductivity": {"method": "Calculated by the harmonic theory of Allen and Feldman, in r²SCAN+rVV10 without spin, by our plane-wave PAW DFT code. That relaxed the cell's atoms again at its volume, to 0.003 eV/Å, and found its force constants by perturbation theory, at 500 eV and Γ. They were interpolated to 4×4×4 wavevectors, with the long-ranged forces of the Born charges. A mode's diffusivity sums its couplings to the others by the heat flux, and we gave that sum's delta function a Gaussian's standard deviation of 1.6 meV, which is four spacings of the lower half of the modes. The modes have Bose–Einstein statistics, and the structure is frozen at every temperature. Anharmonicity, the long free paths of sound waves, any electrons' heat and a film's interfaces are left out.", "known_error": "It usually reads low, and it failed its check on films. For about 55 bulk oxide glasses at room temperature, it gave a median 0.8 of the measured value, and 0.65 to 1.1 for eight in ten. About a quarter of those were measured as diffusivities, which we multiplied by our own heat capacities. For 19 oxide and nitride films the median was 0.8 too, but that range was 0.5 to 1.6, and it predicted the changes between one laboratory's films no better than assuming none. In–Zn and In–Ga–Zn oxides read 0.45 to 0.75, and no oxide of Hf or Zr could be checked. Other temperatures are nearly unchecked, and the cold values can be much lower still, as Si₃N₄'s was at 100 K.", "at_300_k_w_per_m_k": 1.09, "along_x_y_and_z_at_300_k_w_per_m_k": [1.05, 1.16, 1.05], "by_temperature_w_per_m_k": {"100 K": 0.456, "150 K": 0.692, "200 K": 0.865, "250 K": 0.992, "300 K": 1.09, "400 K": 1.21, "500 K": 1.29, "600 K": 1.34}}, "dielectric_response": {"method": "Perturbation theory in r²SCAN+rVV10 by our DFT code, on a shifted 2×2×2 mesh, with the ions' part from the harmonic modes at Γ. One soft mode can dominate that part in a cell.", "known_error": "These weren't themselves checked against measurements. In 356 oxide cells both constants were a median 2% above those of a method in VASP, whose static constant erred by about 25% against measured oxides. That one was 1.6 to 1.8 times too high for five of nine films with much La or Zr, and only 0.4 to 0.6 of the four highest measured constants, those of Nb₂O₅, SrTa₂O₆, LaLuO₃ and a bismuth borate.", "electronic_dielectric_constant": 2.88, "static_dielectric_constant": 6.38, "mean_born_charges_e": {"Al": 2.72, "N": -2.13, "O": -1.81, "Si": 3.15}}, "run_times": ["r²SCAN+rVV10 relaxation, perturbation theory with a field and Allen–Feldman sums in our DFT code (100 atoms): 375 s on 16 vCPUs (AMD EPYC)."]}